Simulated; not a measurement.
{"fragment": "Cl", "formula": "Cl", "covered_by": "Cl*, 3 in the cell, or 3.1 a nm²", "face": "CsCl-type RuSi(110)", "about": "Part of a network of reactions for the thermal atomic layer deposition of RuSi on itself. The slab was cut from the crystal at rev-vdW-DF2's lattice (a = 2.931 Å), and is 6.3 Å thick, with its lowest 50% of atoms held and Ru and Si outermost. In rev-vdW-DF2 it had the lowest surface energy of 8 endings of 5 low-index faces that aren't polar, each in its smallest cell, at chemical potentials midway between those of the film's equilibria with its two neighbouring solids. In rev-vdW-DF2's tests of this slab with Cl, CO and an adatom, a finer k-mesh than the energies' moved an energy of adsorption by up to 0.03 eV (1.5%), a wider cell (where the site was the same) by 0.02 eV (1.1%), and more held layers by 0.04 eV (2.2%), where the percentages are of those energies' mean size. The film is taken to be this form of the crystal, though it may grow in another, or be amorphous.", "method": "Plane-wave PAW DFT in our DFT code. rev-vdW-DF2 made the structures and vibrations, from starts that learned potentials proposed, and r²SCAN+rVV10, optB88-vdW and RPBE are single points on those structures. optB88-vdW is close kin to rev-vdW-DF2, so their agreement shows little. RPBE has no dispersion, so it binds large fragments too weakly, to the slab and to each other. A star marks what is adsorbed. Energies are electronic, with no zero-point energy unless they say so. PET-MAD ran with D3 dispersion. The slab is Ru32Si32, with its lowest 32 atoms held, in a cell of 0.97 nm² by 22.5 Å, with a dipole correction. Its k-mesh is 2×2 shifted for structures and 3×3 for energies, which are extrapolated from a Gaussian smearing of 0.2 eV. Each energy had a search for lower electronic states. rev-vdW-DF2's also tested for a magnet, and the other methods have spin only where it found one. In a bond or a structure the slab's atoms are marked (s) and the layer's (l), and z is from the slab's highest atom under the layer alone. Atoms count as bonded within 1.22 times the sum of their covalent radii plus 0.1 Å, and hollows of different stacking aren't told apart. Wavenumbers are with the slab held still, so by the reduced mass the stretch of a bond to one of its atoms is too low, by up to about half where that atom is much the lighter. The layer is held still too, so the stretch of a heavy atom's bond to one of its light atoms can be several times too low. The layer's copies are spectators, and whatever the equation names is added to them. Every structure has that same count, which stay whole on the slab but are arranged anew, and its energy is taken against the layer alone, as its own search arranged it, which needn't be the lowest way. What is added can squeeze the spectators into the rest of a small cell, which can cost more than on a wide face at this coverage. Only a metal atom that is added, bare or in a complex, may bond to spectators, and not if one of its ligands is their like. Any other bond to one counts as another species, and so as another step. Whether such a layer would form, or last at a process's temperature, isn't tested here.", "the_layer_alone_in_rev-vdW-DF2": {"copies_by_their_bonds": {"Cl to 2 Ru and 1 Si": 3}}, "known_errors": ["Against 9 binding energies of H, O and small molecules on Ru, Rh and Ir, derived from measurements, the mean absolute error was 0.33 eV (29% of the mean size) in rev-vdW-DF2, 0.49 (43%) in r²SCAN+rVV10, 0.33 (29%) in optB88-vdW and 0.29 (25%) in RPBE. In rev-vdW-DF2, all of them were too strong. RPBE's error is mostly that of NH₃ and two alkanes, which it binds too weakly or not at all. In rev-vdW-DF2, 7 differences between them of over 0.2 eV (0.61 on average) were 25% off, and 100% had the right sign. So rev-vdW-DF2 missed our pass mark (0.2 eV and 25%, with differences under 50% off and 85% right in sign). Trends between faces are barely tested. No measured case had a halogen, a precursor or a large ligand, or was on Mo or a compound.", "That check is of clean faces. Among spectators only two values were checked, water's binding among O on Ru and CO's barrier to burning among O on Rh (with 0.44 of a layer, against the measured 0.5), and the mean absolute error was 0.18 eV (20% of the mean size) in rev-vdW-DF2, 0.33 (37%) in r²SCAN+rVV10, 0.18 (21%) in optB88-vdW and 0.27 (30%) in RPBE. These are too few for a pass.", "A lower arrangement may exist. A fragment that is no step's reactant has seldom had such a start.", "Of 161 random states and tops on covered faces, a search twice as long from another seed found one lower by over 0.1 eV for 29 (18%), by 1.12 eV at most, and only a higher one for 25. It found one for 1 of the 2 that had none.", "In 14 random cases with no spin in the narrower cells, VASP's r²SCAN+rVV10 gave the saddles' heights over their two ends within 0.008 eV of this program's on average (1.0% of their mean size), and 0.04 eV at worst."], "search": "The learned potential PET-MAD relaxed 72 starts, and then 32 changes to the lowest. Another learned potential relaxed the lowest again. DFT relaxed 5 of the proposed structures.", "reaction": "Cl(g) → Cl*", "its_energy_eV": {"covered": {"rev-vdW-DF2": -3.2, "r²SCAN+rVV10": -3.31, "optB88-vdW": -3.12, "RPBE": -2.67, "range": "0.64 eV, 21% of their mean size (0.19 eV without RPBE)", "signs": "agree"}, "clean": {"rev-vdW-DF2": -3.04, "r²SCAN+rVV10": -3.07, "optB88-vdW": -2.99, "RPBE": -2.52}}, "rise_from_the_clean_face_eV": {"rev-vdW-DF2": -0.16, "r²SCAN+rVV10": -0.24, "optB88-vdW": -0.14, "RPBE": -0.15, "range": "0.10 eV, 58% of their mean size (0.10 eV without RPBE)", "signs": "agree"}, "in_rev-vdW-DF2": {"bonded": "Cl to 2 Ru and 1 Si", "bonded_on_the_clean_face": "Cl to 2 Ru", "bonds_to_the_slab_Å": {"Cl1–Si(s)": [2.43], "Cl1–Ru(s)": [2.63, 2.63]}, "bader_charge_e": -0.53, "work_function_eV": {"the_layer_alone": 5.27, "with_it": 5.19}, "wavenumbers_cm-1": "85 93 208", "to_the_nearest_spectators_Å": ["Cl1–Cl(l) 5.07", "Cl1–Cl(l) 5.07", "Cl1–Cl(l) 5.85"], "structure_Å": "Cl1 0.00 0.00 1.89; Si(s) 1.17 -0.82 -0.08; Ru(s) 0.16 1.61 -0.19; Ru(s) -1.46 -0.67 -0.19; Cl(l) 1.70 -4.78 1.89; Cl(l) -5.07 0.01 1.89; Cl(l) -3.38 -4.78 1.89"}, "run_times": ["a search for a fragment's layers with the learned potential PET-MAD (80 atoms): 1,948 s on 16 vCPUs (AMD EPYC).", "anneals by molecular dynamics, and relaxations with a learned potential, and not DFT, 2 runs (67 to 68 atoms): 134 to 162 s each on one shared H100.", "relaxations with a learned potential, and not DFT, 3 runs (67 to 68 atoms): 1 to 2 s each on one shared H100.", "rev-vdW-DF2 relaxation of a slab in our DFT code, 13 runs (67 to 68 atoms): 30 to 105 s each on 16 vCPUs (AMD EPYC, Intel Xeon).", "rev-vdW-DF2 single point on a slab in our DFT code, with a search for lower electronic states, 4 runs (67 to 68 atoms): 63 to 195 s each on 16 vCPUs (AMD EPYC, Intel Xeon).", "a search for a fragment's poses with the learned potential PET-MAD (65 atoms): 47 s on 16 vCPUs (AMD EPYC).", "a search for a fragment's poses among spectators with the learned potential PET-MAD (68 atoms): 113 s on 16 vCPUs (AMD EPYC).", "r²SCAN+rVV10 single point on a slab in our DFT code, with a search for lower electronic states, 2 runs (67 to 68 atoms): 127 to 174 s each on 16 vCPUs (AMD EPYC, Intel Xeon).", "optB88-vdW single point on a slab in our DFT code, with a search for lower electronic states, 2 runs (67 to 68 atoms): 45 to 86 s each on 16 vCPUs (AMD EPYC, Intel Xeon).", "RPBE single point on a slab in our DFT code, with a search for lower electronic states, 2 runs (67 to 68 atoms): 25 to 42 s each on 16 vCPUs (AMD EPYC, Intel Xeon).", "rev-vdW-DF2 force constants of an adsorbate by finite differences in our DFT code (68 atoms): 50 s on 16 vCPUs (AMD EPYC)."]}